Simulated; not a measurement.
{"formula": "Rb2CaZn2O4", "space_group": "C2/m", "property": "relaxed structure and formation energy", "method": {"name": "r²SCAN", "program": "dft", "known_error": "On oxides and halides in our tests, it missed measured formation enthalpies by 0.07 eV per atom and volumes by 1% on average. Its competing phases and elements may have used any of our builds. Put on one zero, their energies agreed within 0.13 meV per atom in nine of ten, but about one magnetic run in fifty ended in another state."}, "notes": ["A learned potential took the relaxation's first steps, and DFT finished it. No distortion of lower symmetry was looked for, except any that an order of spins or orbitals brings, so the crystal may be unstable against one.", "The hull is built from a list of measured and predicted phases of these elements, in the same method. Most of those were relaxed by a learned potential and then loosely by DFT, which in a few left the potential's cell as it was.", "A label such as O1 counts that element's sites, in the structure's order.", "The formation energy is relative to bcc Rb, fcc Ca, hcp Zn and O₂ molecules.", "Our list of phases has no other structure of this formula, so none was compared.", "The gap in r²SCAN is typically 20 to 30% too narrow, by our tests."], "values": {"formation_energy_eV_per_atom": -1.859, "energy_above_hull_meV_per_atom": 33, "cohesive_energy_eV_per_atom": 3.85, "band_gap_eV": 2.55, "gap_is_direct": true, "least_direct_gap_eV": 2.55, "density_g_per_cm3": 4.61, "volume_Å3_per_atom": 16.23, "magnetic_order": "none", "dimensions_of_bonding": 3, "is_polar": false, "nearest_neighbours_Å": {"Zn–O": 1.9, "Ca–O": 2.35, "Rb–O": 2.99}, "neighbours": {"Rb": "7 O at 2.99 to 3.14 Å", "Ca": "6 O (4 at 2.35 and 2 at 2.58 Å) [CaO₆ octahedron, uneven bonds, angles 81 to 99°]", "Zn": "4 O (1 at 1.90, 2 at 2.03 and 1 at 2.06 Å) and 2 Zn at 2.68 Å [ZnO₄ tetrahedron, angles 98 to 122°]", "O1": "3 Zn (2 at 2.03 and 1 at 2.06 Å), 1 Ca at 2.58 Å and 3 Rb (1 at 3.06 and 2 at 3.14 Å)", "O2": "1 Zn at 1.90 Å, 2 Ca at 2.35 Å and 4 Rb (2 at 2.99 and 2 at 3.02 Å)"}, "shortest_distances_of_other_pairs_Å": {"Ca–Zn": 2.93, "Rb–Rb": 3.29, "Rb–Zn": 3.31, "Rb–Ca": 3.35, "Ca–Ca": 3.48}, "lowest_mixture_of_other_formulas": [{"formula": "Rb2Zn3O4", "space_group": "C2/c", "share_of_atoms": 0.5, "formation_energy_eV_per_atom": -1.559, "structure_is_from": "the Materials Project"}, {"formula": "Rb2ZnO2", "space_group": "P2_1/c", "share_of_atoms": 0.278, "formation_energy_eV_per_atom": -1.429, "structure_is_from": "the Materials Project"}, {"formula": "CaO", "space_group": "Fm-3m", "share_of_atoms": 0.222, "formation_energy_eV_per_atom": -3.219, "structure_is_from": "the Materials Project"}], "energy_above_that_mixture_meV_per_atom": 33}, "structure": {"cell": {"a": 13.419, "b": 3.479, "c": 6.605, "beta": 108.72}, "sites": [["Rb", "4i", 0.1261, 0, 0.5274], ["Ca", "2a", 0, 0, 0], ["Zn", "4i", 0.3293, 0, 0.0259], ["O", "4i", 0.2033, 0, 0.1392], ["O", "4i", 0.4705, 0, 0.2124]], "relaxed_in": "r²SCAN", "before_relaxation": {"source": "a calculated one from the Alexandria database", "space_group": "C2/m", "cell": {"a": 13.673, "b": 3.525, "c": 6.704, "beta": 108.48}, "sites": [["Rb", "4i", 0.1256, 0, 0.5282], ["Ca", "2a", 0, 0, 0], ["Zn", "4i", 0.3291, 0, 0.025], ["O", "4i", 0.2038, 0, 0.1421], ["O", "4i", 0.4699, 0, 0.2104]]}}, "notes_on_the_results": {"notes": ["Through its 6 O, Ca shares edges with 2 Ca and 4 Zn, and corners with 2 Zn. Through its 4 O, Zn shares edges with 2 Ca and 2 Zn, and corners with 1 Ca and 2 Zn (Zn–O–Zn 118°). That count leaves out Rb.", "No moments survive from a start with parallel spins.", "The band gap is direct, at Γ."]}, "run_times": {"relaxation_and_ground_state": ["The learned potential PET-MAD, first guess at the structure, which DFT may not use (9 atoms): 11 s on 4 vCPUs (Intel Xeon).", "r²SCAN single point, 2 runs (9 atoms): 18 s (288 k-points) and 23 s (80 k-points, spin-polarised) on 4 vCPUs (Intel Xeon).", "r²SCAN relaxation (9 atoms, 80 k-points, 5 steps): 13 s on 4 vCPUs (Intel Xeon).", "r²SCAN single point with band energies, 2 runs (9 atoms, 80 k-points): 8 s (bands at 13 k-points) and 37 s (bands at 141 k-points) on 4 vCPUs (Intel Xeon).", "Together these used 7.3 vCPU-minutes."]}}